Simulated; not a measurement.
{"formula": "CdF2", "space_group": "Fm-3m", "property": "dielectric response", "method": {"name": "r²SCAN perturbation theory, at 0 K", "program": "our DFT code", "known_error": "In our tests against measurements, in r²SCAN, electronic permittivities of main-group and closed-shell compounds were typically 4% too high (65 crystals), and static ones under 20 were 4% off (85, mostly measured at room temperature)."}, "notes": ["The indices and the reflectance, at normal incidence, hold well below the gap and above the vibrations, and the polarisability is by Clausius and Mossotti's relation.", "The listed frequencies are harmonic, at Γ and transverse, with each degenerate set given once. Stability away from Γ wasn't calculated.", "The remaining notes are on the crystal's structure and ground state.", "The gap of a halide in r²SCAN is typically 25 to 35% too narrow, by our tests."], "values": {"static_permittivity": 7.9, "electronic_permittivity": 2.65, "ionic_permittivity": 5.25, "refractive_index": 1.63, "principal_refractive_indices": [1.627, 1.627, 1.627], "birefringence": 0.0, "reflectance_below_the_gap": 0.057, "electronic_polarisability_Å3_per_formula_unit": 3.31, "static_permittivity_tensor": [[7.9, 0, 0], [0, 7.9, 0], [0, 0, 7.9]], "electronic_permittivity_tensor": [[2.65, 0, 0], [0, 2.65, 0], [0, 0, 2.65]], "born_charges_e": [{"site": "Cd", "mean": 2.44}, {"site": "F", "mean": -1.22}], "infrared_active_frequencies_cm-1": [224], "permittivity_that_each_adds": [5.25], "other_optical_frequencies_cm-1": [313], "highest_polar_longitudinal_frequency_cm-1": 388}, "measured": ["The measured highest Raman-active phonon that isn't an LO mode is 315 cm⁻¹, by Raman scattering, on a crystal (Krishnamurthy and Soots, Canadian Journal of Physics, 1970).", "The measured static permittivity is 8 ± 0.8, from 70 to 300 K, by low-frequency impedance measurements, on an undoped crystal (Ritus et al., arXiv:cond-mat/0110535, 2001).", "The measured electronic permittivity is about 2.4 (quoted by Cappellini et al., arXiv:1302.2571, 2013).", "The measured refractive index is 1.573, for light of 632.8 nm, on a single crystal (quoted by Buchinskaya et al., Crystallography Reports, 2025).", "A measured frequency includes anharmonicity, which a harmonic one leaves out, and a mode that the measurement doesn't see can lie higher.", "A static permittivity can change greatly with temperature where a phonon is soft.", "An index that is measured with visible or near-infrared light lies above its long-wavelength limit, and the more so the nearer the light is to the gap.", "Measured: electronic permittivity 2.4 (fluorite).", "Measured: electronic permittivity 2.4.", "Measured: refractive index 1.56 (C1 (fluorite), at 589 nm).", "Measured: refractive index 1.576 (fluorite, single crystal, at 589 nm).", "Measured: static permittivity 8.33 (300 K, 100 kHz to 10 MHz).", "Measured: static permittivity 8.33 (fluorite, 298 K).", "Measured: zone-centre LO phonon 394 cm⁻¹ (fluorite, F1u mode, infrared).", "Measured: zone-centre LO phonon 380 cm⁻¹ (fluorite, 298 K).", "Measured: zone-centre LO phonon 404 cm⁻¹ (fluorite, 298 K)."], "structure": {"cell": {"a": 5.389}, "sites": [["Cd", "4a", 0, 0, 0], ["F", "8c", 0.25, 0.25, 0.25]], "relaxed_in": "r²SCAN", "starting_structure": "a measured one from the Crystallography Open Database"}, "ground_state": {"method": "r²SCAN", "program": "our DFT code", "energy_above_hull_meV_per_atom": 0, "magnetic_order": "none"}, "notes_on_the_results": {"notes": ["The ions' part of the static permittivity comes from the vibration at 224 cm⁻¹, whose kinetic energy is 75% F and 25% Cd.", "The lowest optical vibration's kinetic energy is 75% F and 25% Cd, and the highest one's 100% F.", "The structure's symmetry forbids piezoelectricity.", "The remaining notes are on the crystal's structure and ground state.", "Only estimates put some other structures of this formula higher, so one may still be lower. They rest on stored DFT results in our DFT code's r²SCAN+rVV10 and VASP's r²SCAN+D4, shifted by a fit to the scale of our DFT code's r²SCAN. Only the shift depends on structures that a learned potential relaxed."]}, "run_times": {"this_property": ["Our DFT code, r²SCAN DFPT Γ-point phonons, permittivity and Born charges with their ground state (3 atoms, 6×6×6 k-mesh, further k-points of its own for the field's response): 11 s on 4 vCPUs (AMD EPYC)."]}}